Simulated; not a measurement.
{"formula": "Y5PtCu2", "space_group": "I4/mcm", "property": "electric field gradients and quadrupole couplings", "method": {"name": "r²SCAN", "program": "dft", "known_error": "These runs use the DFT code's usual PAW data, as the ground state did."}, "notes": ["The gradients are for atoms at rest. Vzz is the tensor's principal value of largest size. A coupling is the size of eQVzz/h, for the isotope's tabulated quadrupole moment Q (Stone, IAEA, INDC(NDS)-0833, 2021). A site's number counts its element's sites in the structure's order.", "Spin–orbit coupling is left out, which can move the gradients at and beside Pt. In our tests it moved some heavy elements' by next to nothing, and Bi's in Bi₂Se₃ by over half.", "We haven't compared a gradient at Pt with measurement, so the known error doesn't cover it.", "The gradients are those of the magnetic state, whose order, uneven filling of the orbitals or slight distortion can give a site a gradient or an asymmetry that the structure's symmetry forbids. Where it makes a site's atoms differ, the largest is given. An NQR line leaves out the hyperfine field of that order, which would split it."], "caution": "Some of these results are doubtful; see the notes after them.", "structure": {"cell": {"a": 7.055, "c": 15.437}, "sites": [["Y", "4c", 0, 0, 0], ["Y", "16l", 0.174, 0.674, 0.1503], ["Pt", "4a", 0, 0, 0.25], ["Cu", "8h", 0.3804, 0.8804, 0]], "relaxed_in": "r²SCAN", "starting_structure": "a calculated one from the Alexandria database"}, "values": {"sites": {"Y1": {"Vzz_1e21_V_per_m2": 4.56, "asymmetry": 0.0}, "Y2": {"Vzz_1e21_V_per_m2": 3.46, "asymmetry": 0.2}, "Pt": {"Vzz_1e21_V_per_m2": -10.6, "asymmetry": 0.0, "Vzz_axis": "along c"}, "Cu": {"Vzz_1e21_V_per_m2": 5.75, "asymmetry": 0.88, "isotope": "63Cu", "quadrupole_coupling_size_MHz": 30.6, "highest_NQR_line_MHz": 17.2}}}, "ground_state": {"method": "r²SCAN", "program": "dft", "energy_above_hull_meV_per_atom": 41, "magnetic_order": "ferromagnetic", "kind_of_order_is_decided_in_this_method": false}, "notes_on_the_results": {"notes": ["By Löwdin's projections in the DFT code, Pt's d orbitals hold 8.99 electrons, and dxy + dx²−y² − (dxz + dyz)/2 − dz² is +0.01, with z along the axis of Vzz. These counts move charge from anions to cations, so they compare only between sites with like neighbours, and to about 0.03 electron. A positive imbalance makes Vzz more positive, but uneven p orbitals, which aren't counted, often outweigh it.", "The gradient at Pt is what is left of large parts that cancel.", "At Y1, Y2 and Cu, a coarser mesh of k-points may change the gradient by up to a quarter, or by 0.04 × 10²¹ V/m² where it is small.", "Where the asymmetry is near 1, Vzz's sign and axis say little.", "The remaining notes are on the crystal's structure and ground state.", "The magnetic order is undecided, since a rougher run with opposed spins, which are slight within the atomic spheres, ended near or below parallel spins and wasn't followed up. DFT often gives a metal weak moments that the real one lacks, so this one's may not be real."]}, "run_times": {"this_property": ["r²SCAN single point with electric field gradients (16 atoms, 600 k-points, spin-polarised): 89 s on 16 vCPUs (Intel Xeon).", "r²SCAN single point with electric field gradients on a coarser k-mesh as a check (16 atoms, 245 k-points, spin-polarised): 4.8 min on 4 vCPUs (Intel Xeon).", "r²SCAN single point (16 atoms, 245 k-points, spin-polarised): 30 s on 16 vCPUs (AMD EPYC).", "Together these used 51 vCPU-minutes."]}}